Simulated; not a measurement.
{"formula": "IrPSe", "space_group": "Pca2_1", "property": "lattice thermal conductivity", "of": {"temperature_K": 600}, "method": {"name": "the phonons' Boltzmann equation with three-phonon, four-phonon and isotope scattering, and wave-like tunnelling between branches, on forces from r²SCAN", "program": "The DFT code, phono3py 4.13 and FourPhonon 1.3, with our own scripts for the force constants", "known_error": "In our test of r²SCAN near 300 K on 44 crystals that are bonded in three dimensions, it lay typically 13% above single crystals' measured values and 50% above polycrystals', and one in ten was off by a factor of 2."}, "notes": ["The conductivity is a mean over directions, for the perfect lattice as it is at 0 K, whether or not that survives to this temperature.", "The force constants were fitted to the forces in 118 randomly displaced supercells, with Born charges found by perturbation theory with r²SCAN.", "The strongest bonds set the cubic forces' share, which says little of a loosely held atom.", "The carriers' medians are weighted by the heat that each mode carries, and that of the free path needn't be the product of the other two. These medians follow whichever modes still carry the heat, so more scattering can raise them.", "Branches are counted from the lowest at each wavevector.", "The phonons' mesh has 729 wavevectors, and a listed mode's share of the heat is that of all its equivalent wavevectors together. The modes nearest Γ also stand for the longer waves that the mesh misses, so their shares, and those of the lowest frequencies, depend on the mesh.", "Tunnelling between branches is in the conductivity, and is left out of the shares of the heat and of the medians.", "The grains' walls are taken to scatter every phonon. The values by axis within one grain include tunnelling.", "The crystal is taken as perfectly ordered, and any mixing of its elements on one kind of site, as in a solid solution, would usually lower the conductivity, and greatly if their masses differ widely.", "Wavevectors q are in the reciprocal axes of the conventional cell.", "The values leave out spin–orbit coupling.", "The remaining notes are on the crystal's structure and ground state.", "The gap in r²SCAN is typically 20 to 30% too narrow, by our tests."], "values": {"conductivity_W_per_m_K": 15, "conductivity_by_axis_W_per_m_K": {"a": 16, "b": 13, "c": 17}, "isotopically_pure_conductivity_W_per_m_K": 15, "conductivity_in_100_nm_grains_W_per_m_K": 9.0, "conductivity_by_axis_within_one_100_nm_grain_W_per_m_K": {"a": 9.5, "b": 7.6, "c": 9.9}, "frequency_below_which_heat_is_carried_in_100_nm_grains_cm-1": {"50%": 99, "90%": 156}, "percent_of_heat_by_the_lowest_three_branches_in_100_nm_grains": 69, "lattice_thermal_diffusivity_mm2_per_s": 6.3, "isochoric_heat_capacity_MJ_per_m3_K": 2.41, "heat_carriers": {"median_free_path_nm": 63, "median_speed_km_per_s": 3.1, "median_lifetime_ps": 20, "percent_of_heat_capacity_that_carries_half_the_heat": 2.2}, "frequency_below_which_heat_is_carried_cm-1": {"50%": 85, "90%": 142}, "percent_of_heat_by_frequency_cm-1": {"0 to 40": 11, "40 to 60": 19, "60 to 80": 15, "80 to 100": 22, "100 to 120": 16, "120 to 140": 8, "140 to 160": 6, "160 to 180": 2, "over 180": 4}, "percent_of_heat_by_branch": {"1": 30, "2": 24, "3": 24, "4": 7, "5": 3, "6": 1, "7 to 36": 11}, "modes_that_carry_the_most_heat": [{"branch": 3, "at": "q = (1/9, 1/9, 1/9)", "equivalent_wavevectors": 8, "frequency_cm-1": 60, "speed_km_per_s": 5.2, "lifetime_ps": 29, "percent_of_heat": 1.7}, {"branch": 3, "at": "q = (1/9, 0, 1/9)", "equivalent_wavevectors": 4, "frequency_cm-1": 52, "speed_km_per_s": 5.5, "lifetime_ps": 45, "percent_of_heat": 1.7}, {"branch": 3, "at": "q = (0, 0, 1/9)", "equivalent_wavevectors": 2, "frequency_cm-1": 41, "speed_km_per_s": 6.2, "lifetime_ps": 57, "percent_of_heat": 1.5}, {"branch": 3, "at": "q = (1/9, 0, 0)", "equivalent_wavevectors": 2, "frequency_cm-1": 40, "speed_km_per_s": 6.1, "lifetime_ps": 54, "percent_of_heat": 1.4}, {"branch": 3, "at": "q = (1/9, 1/9, 0)", "equivalent_wavevectors": 4, "frequency_cm-1": 51, "speed_km_per_s": 5.5, "lifetime_ps": 40, "percent_of_heat": 1.4}, {"branch": 3, "at": "q = (0, 1/9, 1/9)", "equivalent_wavevectors": 4, "frequency_cm-1": 51, "speed_km_per_s": 5.5, "lifetime_ps": 34, "percent_of_heat": 1.2}, {"branch": 3, "at": "q = (0, 1/9, 0)", "equivalent_wavevectors": 2, "frequency_cm-1": 38, "speed_km_per_s": 5.9, "lifetime_ps": 48, "percent_of_heat": 1.2}, {"branch": 2, "at": "q = (1/9, 1/9, 1/9)", "equivalent_wavevectors": 8, "frequency_cm-1": 41, "speed_km_per_s": 3.7, "lifetime_ps": 38, "percent_of_heat": 1.1}], "heat_capacity_weighted_anharmonic_linewidth_percent_of_frequency": 0.46, "cubic_forces_at_classical_thermal_displacements_percent_of_harmonic": 13, "four_phonon_percent_of_heat_carrying_phonons_scattering": 5, "tunnelling_percent_of_conductivity": 1}, "structure": {"cell": {"a": 5.826, "b": 5.873, "c": 5.805}, "sites": [["Ir", "4a", 0.0155, 0.2309, 0], ["P", "4a", 0.1163, 0.1258, 0.3775], ["Se", "4a", 0.1135, 0.6405, 0.1059]], "relaxed_in": "r²SCAN", "starting_structure": "a calculated one from the Open Quantum Materials Database"}, "ground_state": {"method": "r²SCAN", "program": "dft", "energy_above_hull_meV_per_atom": 0, "magnetic_order": "none"}, "notes_on_the_results": {"notes": ["The conductivity would be 5% higher without four-phonon scattering, and 1% lower in the relaxation-time approximation.", "Our own correction for the longest sound waves, which phono3py's mesh samples poorly, gives 8% of the conductivity.", "By the fitted force constants, the lowest optical mode at Γ is 131 cm⁻¹, with 80% of its kinetic energy on Ir and 15% on Se; and the lowest mode of the waves that double the cell, at q = (0, 1/2, 0), is 81 cm⁻¹, moving the atoms mostly along c, with 71% of its kinetic energy on Ir, 17% on Se and 12% on P. A mode can be low because its atoms are heavy, so these shares needn't show which atom is held most loosely.", "A separate calculation of its harmonic spectrum, by frozen waves, found no imaginary mode at its own wavevectors."]}, "run_times": {"this_property": ["Drawing of randomly displaced supercells: 1 s on 4 vCPUs (AMD EPYC).", "r²SCAN single point, 80 runs: from 10 s (48 atoms, 2×2×2 k-mesh) to 26 s (60 atoms, 16 k-points) on 16 vCPUs (AMD EPYC), summing to 19 min.", "r²SCAN single point, 42 runs: from 17 s (36 atoms, 2×2×2 k-mesh) to 42 s (60 atoms, 4 k-points) on 4 vCPUs (AMD EPYC), summing to 20 min.", "r²SCAN DFPT permittivity and Born charges with their ground state (12 atoms, 96 k-points, further k-points of its own for the field's response): 32 s on 16 vCPUs (AMD EPYC).", "phono3py and FourPhonon, phonon Boltzmann transport with three-phonon scattering and randomly sampled four-phonon processes, after a fit of force constants to given forces (12 atoms, 729 three-phonon q-points): 3.5 min on 16 vCPUs (AMD EPYC).", "Together these used 7.6 vCPU-hours."]}}